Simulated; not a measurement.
{"material": "amorphous SiO₂/largely crystalline HfO₂ with an oxide layer of U, at 10.9×10¹⁴ cations/cm²", "family": "thinner and thicker dipole layers between amorphous silica and largely crystalline hafnia", "design": {"dopant": "U", "codopant": null, "share": 50, "cations": 12}, "added_cations_1e14_per_cm2": {"U": 10.88}, "method": "Learned potentials made this structure. NEP89 quenched the two films, and PET-MAD relaxed them, and then, with every mass set to 25 u, melted the middle of the stack at 5000 K, held it at 3200 K for 4.5 ps, cooled it to 1400 K in 9 ps and then to 100 K, and relaxed it. r²SCAN at 500 eV (PAW, Γ point, dipole correction) then relaxed it for up to 12 steps, towards 0.12 eV/Å. Atoms tagged 0 stayed where the potentials put them, and those tagged 2 moved as one body. The undoped stacks' and crystalline oxides' values were calculated beforehand in the DFT code, with the same PAW files. A threshold shift is the vacuum step of a blank, which is the same stack with a layer of HfO₂, less this stack's. The blank's layer has as many cations as this one. What HSE06 adds to the blank is taken from a blank with eight. No cell was tested for whether bonds still join the silica to the hafnia.", "check_against_measurements": "At this dose the method failed its check. With La, Al and Y, mean shifts from the blank were 0.37 V off, where predicting no shift gives 0.29, though the three came out in the measured order. From the stack with no layer, which wasn't the check's zero, they were 0.20 V off. The measured values were interpolated or scaled from other doses, and the other elements and quantities are unchecked at this one. No measured shift was compared for U.", "limits": "There is no silicon channel, gate metal or fixed charge, and the layer was put at the interface by hand. The potentials have no explicit long-range electrostatics. PET-MAD's energies favour large dipoles more than r²SCAN's do, so it probably exaggerates differences between layers. The slab's free faces can set its gap. The melt's height is fixed by an assumed volume for each oxide, which the added thickness mostly repeats.", "note": "This is one small glass. Its step scatters from glass to glass by 0.6 to 1.2 V, depending on the layer, so only the mean of many is a prediction. A state's shares are as the DFT code divides it among the atoms, and another division would give other shares.", "zero_of_the_shifts": "The blank only adds HfO₂ to HfO₂, which should shift nothing, yet its vacuum step lies 0.41 ± 0.05 V from that of the stack with no layer, for an unknown cause. So the zero of these shifts is unsure by about that much, and those from the blank were mostly more negative than the measured ones. This layer's mean shift is negative from the blank and positive from the stack with no layer, so the calculation doesn't show which way it moves a threshold.", "threshold_shift_of_all_cells_V": {"mean": -0.301, "standard_error": 0.068, "cells": 117, "mean_from_the_stack_with_no_layer": 0.096}, "r2SCAN": {"vacuum_step_hafnia_less_silica_eV": -1.485, "slab_gap_eV": 1.578, "highest_filled_state_shares": {"O": 0.71, "Si": 0.0, "Hf": 0.0, "U": 0.28}, "lowest_empty_state_shares": {"O": 0.12, "Si": 0.0, "Hf": 0.0, "U": 0.88}, "threshold_shift_V": -0.602, "largest_force_left_eV_per_angstrom": 0.073, "dopants": {"U": {"effective_coordination_number": 4.73, "oxygen_bond_angstrom": 2.02, "share_of_its_oxygens_on_Si": 0.06, "share_of_its_oxygens_on_Hf": 0.53}}, "Si_O_Si_bridges": 46, "oxygens_on_one_Si": 4, "O_O_bonds": 0}, "structure_from_the_learned_potentials": {"cell_angstrom": [10.5, 10.5, 33.0], "elements": "O O Si O Si O O O O O Si Si O O O O O O O Si O O Si O O O O O Si O O O O Si O Si O Si O O Si O O O Si O O O Si O Si Si Si Si Si O O O O O O O O O Si Si Si Si O Si O Si O O O Hf O O O O O O O Hf Hf O O O O O Hf Hf O O O O O O Hf Hf O O Hf O Hf O O Hf Hf O Hf Hf O O Hf O Hf O O Hf O O O O O O Hf O Hf O O Hf O O O Hf O Hf Hf O O Hf Hf O O U U O O O O O O O U U O O O O O U U O O O O O U U U O O U O U O O U O O O O O O O O O O O O O", "tags": "111011001000011111000100110010101011101010011011010000000011000001111111212212121112222111212211112111111221122112221222212122221122111211222112111111111111111111111111111111111111111111111111", "positions_angstrom": [[2.308, 3.66, 12.351], [10.213, 4.702, 9.717], [2.116, 0.528, 9.711], [2.556, 7.418, 8.915], [0.7, 1.172, 12.172], [7.913, 1.705, 13.633], [2.048, 0.667, 8.088], [3.734, 3.728, 6.155], [1.676, 9.509, 10.051], [0.396, 8.59, 7.871], [4.088, 7.032, 8.565], [5.14, 9.681, 7.036], [4.251, 5.845, 7.478], [3.641, 0.821, 10.168], [5.225, 10.421, 12.159], [8.192, 4.064, 12.575], [0.166, 7.353, 10.095], [0.726, 5.642, 11.949], [7.866, 5.01, 7.766], [4.957, 4.532, 6.839], [5.914, 10.472, 8.238], [8.222, 0.024, 9.455], [1.022, 4.642, 8.729], [4.654, 8.32, 7.775], [4.66, 1.995, 17.122], [6.478, 8.909, 10.433], [7.579, 8.41, 8.066], [7.849, 2.363, 8.505], [8.744, 2.543, 12.554], [9.134, 9.117, 5.994], [10.35, 2.428, 12.811], [1.551, 3.405, 7.817], [7.138, 4.236, 10.128], [1.189, 8.236, 9.219], [8.39, 8.228, 18.677], [10.13, 5.99, 10.756], [5.099, 7.894, 12.331], [7.139, 3.821, 8.585], [3.398, 5.966, 11.933], [9.204, 5.132, 5.623], [2.188, 4.998, 11.508], [6.347, 9.361, 5.96], [3.873, 10.435, 6.363], [2.202, 4.844, 9.864], [6.138, 9.099, 12.031], [7.524, 7.031, 5.879], [6.077, 5.573, 12.017], [1.04, 1.407, 10.562], [2.306, 0.413, 6.505], [6.189, 1.548, 10.368], [7.704, 5.474, 6.217], [7.001, 9.549, 9.061], [0.225, 5.644, 6.01], [2.143, 3.384, 6.275], [7.676, 8.526, 6.441], [5.615, 3.677, 8.056], [6.231, 4.824, 5.811], [2.024, 1.841, 5.771], [4.887, 6.659, 9.909], [8.662, 1.989, 11.047], [0.423, 7.21, 5.554], [0.58, 5.734, 7.604], [1.295, 9.807, 5.839], [1.266, 4.502, 5.446], [0.193, 8.676, 6.279], [4.857, 6.521, 11.542], [7.479, 5.016, 11.487], [7.728, 1.497, 9.868], [8.591, 6.171, 11.182], [3.107, 2.442, 13.071], [4.464, 2.356, 12.179], [4.865, 1.153, 11.194], [9.213, 6.902, 25.72], [6.054, 3.658, 21.586], [7.464, 9.655, 27.493], [5.716, 8.366, 27.113], [0.508, 3.098, 23.597], [2.218, 4.382, 25.53], [3.724, 6.342, 16.867], [3.968, 1.972, 27.552], [0.55, 0.427, 23.805], [3.895, 0.313, 23.983], [0.48, 5.621, 23.909], [9.22, 3.124, 27.118], [0.465, 0.538, 26.019], [5.722, 4.374, 25.533], [0.469, 1.972, 27.547], [0.072, 9.313, 19.322], [9.458, 5.566, 22.005], [4.126, 3.202, 23.2], [9.214, 8.367, 27.112], [9.272, 4.212, 23.425], [3.961, 9.657, 27.487], [7.465, 7.215, 27.54], [5.938, 2.077, 19.725], [0.507, 8.409, 23.696], [7.47, 5.316, 23.896], [7.87, 2.69, 22.924], [7.465, 5.783, 26.013], [9.381, 5.038, 20.055], [9.73, 3.211, 21.291], [4.827, 4.764, 15.066], [5.612, 4.673, 23.341], [7.466, 10.404, 23.864], [0.322, 7.048, 22.199], [3.963, 7.217, 27.539], [3.965, 4.412, 27.485], [2.234, 4.375, 23.357], [2.249, 9.568, 23.402], [0.461, 9.658, 27.484], [3.964, 5.786, 26.013], [8.058, 1.783, 15.618], [3.912, 5.615, 23.94], [7.47, 1.97, 27.554], [3.966, 0.538, 26.025], [0.467, 4.413, 27.481], [2.085, 9.937, 19.958], [5.719, 9.625, 25.535], [2.216, 6.905, 25.715], [5.72, 3.121, 27.12], [2.218, 1.653, 25.731], [9.703, 5.276, 15.158], [5.715, 6.899, 25.723], [0.971, 1.256, 19.938], [2.213, 9.628, 25.529], [9.218, 4.378, 25.53], [2.218, 3.124, 27.116], [5.719, 1.65, 25.738], [5.556, 9.846, 23.357], [3.372, 2.56, 14.632], [9.216, 1.653, 25.734], [7.467, 0.536, 26.026], [0.291, 3.897, 18.986], [5.935, 7.133, 19.037], [2.29, 3.325, 17.256], [2.214, 8.369, 27.109], [0.13, 6.715, 20.049], [0.644, 1.751, 22.05], [0.465, 5.788, 26.008], [7.47, 4.411, 27.488], [9.21, 9.628, 25.533], [3.592, 7.185, 21.46], [9.347, 9.725, 23.357], [0.466, 7.217, 27.535], [3.656, 6.213, 19.597], [4.055, 7.681, 18.183], [0.358, 2.248, 18.141], [10.397, 10.319, 12.54], [7.073, 3.57, 15.531], [2.342, 0.455, 21.877], [7.641, 6.189, 20.491], [6.429, 10.01, 19.417], [7.004, 0.664, 16.754], [0.979, 6.441, 17.237], [5.464, 0.7, 18.194], [9.345, 9.205, 14.046], [4.712, 9.355, 17.294], [8.596, 1.44, 19.446], [1.922, 7.616, 14.38], [6.358, 8.578, 21.849], [9.735, 7.586, 13.271], [7.922, 4.951, 16.625], [0.137, 7.829, 18.12], [1.945, 4.858, 14.995], [9.379, 0.621, 21.882], [2.171, 3.095, 21.703], [3.977, 8.445, 23.061], [10.111, 8.138, 15.873], [7.423, 8.255, 20.269], [5.803, 4.98, 19.836], [0.702, 6.37, 14.786], [2.154, 8.741, 18.219], [9.053, 5.789, 18.059], [3.627, 4.034, 16.138], [9.114, 8.342, 21.92], [4.131, 2.178, 21.264], [5.233, 5.972, 21.718], [7.428, 9.162, 12.99], [7.858, 2.056, 21.034], [5.802, 4.619, 17.956], [7.761, 3.892, 19.623], [2.109, 5.928, 21.997], [1.787, 8.495, 21.492], [9.197, 2.982, 16.824], [2.165, 1.129, 12.868], [0.568, 0.741, 17.218], [9.346, 0.184, 15.205], [3.626, 0.84, 19.585], [4.018, 3.713, 20.031], [7.22, 6.561, 16.121], [5.537, 0.858, 21.984], [3.892, 8.727, 20.085]]}, "structure_after_r2SCAN": {"cell_angstrom": [10.5, 10.5, 33.0], "elements": "O O Si O Si O O O O O Si Si O O O O O O O Si O O Si O O O O O Si O O O O Si O Si O Si O O Si O O O Si O O O Si O Si Si Si Si Si O O O O O O O O O Si Si Si Si O Si O Si O O O Hf O O O O O O O Hf Hf O O O O O Hf Hf O O O O O O Hf Hf O O Hf O Hf O O Hf Hf O Hf Hf O O Hf O Hf O O Hf O O O O O O Hf O Hf O O Hf O O O Hf O Hf Hf O O Hf Hf O O U U O O O O O O O U U O O O O O U U O O O O O U U U O O U O U O O U O O O O O O O O O O O O O", "tags": "111011001000011111000100110010101011101010011011010000000011000001111111212212121112222111212211112111111221122112221222212122221122111211222112111111111111111111111111111111111111111111111111", "positions_angstrom": [[2.289, 3.677, 12.254], [10.219, 4.699, 9.735], [2.135, 0.526, 9.701], [2.556, 7.418, 8.915], [0.776, 1.26, 12.186], [7.968, 1.657, 13.517], [2.048, 0.667, 8.088], [3.734, 3.728, 6.155], [1.677, 9.515, 10.055], [0.396, 8.59, 7.871], [4.088, 7.032, 8.565], [5.14, 9.681, 7.036], [4.251, 5.845, 7.478], [3.665, 0.838, 10.135], [5.15, 10.444, 12.153], [8.195, 4.058, 12.538], [0.152, 7.364, 10.086], [0.726, 5.702, 11.951], [7.866, 5.01, 7.766], [4.957, 4.532, 6.839], [5.914, 10.472, 8.238], [8.238, 0.008, 9.451], [1.022, 4.642, 8.729], [4.654, 8.32, 7.775], [4.695, 2.513, 16.982], [6.469, 8.936, 10.445], [7.579, 8.41, 8.066], [7.849, 2.363, 8.505], [8.793, 2.563, 12.474], [9.134, 9.117, 5.994], [10.388, 2.507, 12.787], [1.551, 3.405, 7.817], [7.13, 4.245, 10.125], [1.189, 8.236, 9.219], [8.342, 8.576, 18.378], [10.12, 6.006, 10.744], [5.082, 7.902, 12.337], [7.139, 3.821, 8.585], [3.396, 5.994, 11.934], [9.204, 5.132, 5.623], [2.183, 5.052, 11.482], [6.347, 9.361, 5.96], [3.873, 10.435, 6.363], [2.201, 4.896, 9.847], [6.069, 9.134, 12.018], [7.524, 7.031, 5.879], [6.079, 5.586, 12.022], [1.102, 1.434, 10.579], [2.306, 0.413, 6.505], [6.241, 1.528, 10.398], [7.704, 5.474, 6.217], [7.001, 9.549, 9.061], [0.225, 5.644, 6.01], [2.143, 3.384, 6.275], [7.676, 8.526, 6.441], [5.615, 3.677, 8.056], [6.231, 4.824, 5.811], [2.024, 1.841, 5.771], [4.896, 6.668, 9.911], [8.751, 2.007, 10.975], [0.423, 7.21, 5.554], [0.58, 5.734, 7.604], [1.295, 9.807, 5.839], [1.266, 4.502, 5.446], [0.193, 8.676, 6.279], [4.86, 6.532, 11.538], [7.474, 5.03, 11.473], [7.762, 1.486, 9.852], [8.588, 6.186, 11.188], [3.155, 2.547, 13.018], [4.496, 2.418, 12.118], [4.873, 1.18, 11.165], [9.141, 7.267, 25.531], [5.836, 3.944, 21.365], [7.391, 10.02, 27.304], [5.644, 8.731, 26.924], [0.421, 3.471, 23.435], [2.146, 4.747, 25.341], [3.725, 6.712, 16.713], [3.895, 2.337, 27.363], [0.475, 0.792, 23.61], [3.824, 0.667, 23.785], [0.404, 6.002, 23.714], [9.148, 3.488, 26.929], [0.393, 0.903, 25.83], [5.649, 4.739, 25.344], [0.397, 2.337, 27.358], [-0.001, 9.648, 19.191], [9.371, 5.962, 21.816], [4.0, 3.55, 23.047], [9.142, 8.732, 26.923], [9.178, 4.595, 23.233], [3.888, 10.021, 27.298], [7.392, 7.579, 27.351], [5.896, 2.41, 19.44], [0.444, 8.776, 23.526], [7.387, 5.705, 23.702], [7.692, 3.159, 22.755], [7.393, 6.148, 25.824], [9.329, 5.391, 19.885], [9.63, 3.585, 21.174], [4.946, 5.062, 15.01], [5.559, 4.974, 23.176], [7.39, 10.787, 23.67], [0.251, 7.427, 22.035], [3.89, 7.581, 27.35], [3.893, 4.776, 27.296], [2.148, 4.741, 23.191], [2.186, 9.94, 23.225], [0.389, 10.022, 27.295], [3.892, 6.15, 25.824], [8.041, 1.952, 15.502], [3.876, 5.978, 23.724], [7.397, 2.335, 27.365], [3.894, 0.903, 25.836], [0.395, 4.778, 27.292], [1.95, 10.282, 19.775], [5.647, 9.99, 25.346], [2.144, 7.27, 25.526], [5.648, 3.485, 26.931], [2.146, 2.017, 25.542], [9.768, 5.393, 15.024], [5.643, 7.264, 25.534], [0.86, 1.602, 19.797], [2.141, 9.993, 25.34], [9.145, 4.742, 25.341], [2.146, 3.489, 26.927], [5.646, 2.014, 25.549], [5.496, 10.208, 23.155], [3.466, 2.834, 14.545], [9.144, 2.018, 25.545], [7.395, 0.9, 25.837], [0.244, 4.22, 18.874], [5.865, 7.53, 18.794], [2.203, 3.645, 17.087], [2.142, 8.733, 26.92], [0.069, 7.06, 19.831], [0.543, 2.12, 21.895], [0.392, 6.152, 25.819], [7.398, 4.776, 27.299], [9.137, 9.993, 25.344], [3.546, 7.528, 21.344], [9.268, 10.089, 23.187], [0.394, 7.582, 27.346], [3.684, 6.5, 19.483], [3.953, 8.033, 18.028], [0.46, 2.62, 17.967], [10.447, 10.421, 12.584], [7.172, 3.781, 15.243], [2.257, 0.82, 21.681], [7.602, 6.65, 20.257], [6.582, 10.423, 19.413], [6.881, 0.959, 16.635], [0.934, 6.753, 17.06], [5.349, 1.051, 18.049], [9.236, 9.433, 14.003], [4.616, 9.822, 17.184], [8.578, 1.87, 19.314], [1.84, 7.896, 14.264], [6.288, 8.952, 21.666], [9.702, 7.82, 13.2], [7.938, 5.15, 16.392], [0.004, 8.137, 17.933], [2.121, 5.19, 14.794], [9.262, 1.013, 21.727], [2.069, 3.473, 21.527], [3.907, 8.801, 22.897], [9.998, 8.355, 15.72], [7.393, 8.674, 20.05], [5.72, 5.404, 19.663], [0.676, 6.598, 14.628], [2.044, 9.024, 18.047], [8.982, 6.048, 17.881], [3.66, 4.344, 16.002], [9.065, 8.722, 21.746], [4.001, 2.559, 21.092], [5.241, 6.319, 21.535], [7.34, 9.243, 13.012], [7.752, 2.422, 20.861], [5.858, 4.991, 17.806], [7.64, 4.289, 19.615], [2.052, 6.293, 21.824], [1.741, 8.841, 21.319], [9.124, 3.175, 16.741], [2.218, 1.219, 12.925], [0.837, 1.091, 17.135], [9.351, 0.372, 15.277], [3.534, 1.159, 19.362], [3.908, 3.977, 19.779], [7.377, 6.769, 15.784], [5.431, 1.236, 21.773], [3.812, 9.046, 19.892]]}, "run_times": ["melt and quench of 2 cells with the learned potential PET-MAD, 64 runs (192 atoms): 3,184 to 7,906 s each on 4 vCPUs (AMD EPYC, Intel Xeon).", "r²SCAN relaxation, 128 runs (192 atoms): 1,016 to 10,690 s each on 16 vCPUs (AMD EPYC, Intel Xeon).", "HSE06 single point, 4 runs (192 atoms): 844 to 1,442 s each on 16 vCPUs (AMD EPYC)."]}